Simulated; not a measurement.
{"step": "SiI2OCH3* → CH3O* + SiI2*", "face": "HfSi(210)", "about": "Part of a network of reactions for the thermal atomic layer deposition of HfSi on itself. The slab was cut from the crystal at rev-vdW-DF2's lattice (a = 6.878, b = 3.778, c = 5.234 Å), and is 6.0 Å thick, with its lowest 42% of atoms held and Si outermost. In rev-vdW-DF2 it had the lowest surface energy of 39 endings of 9 low-index faces that aren't polar, each in its smallest cell, at chemical potentials midway between those of the film's equilibria with its two neighbouring solids. In rev-vdW-DF2's tests of this slab with Cl, CO and an adatom, a finer k-mesh than the energies' moved an energy of adsorption by up to 0.004 eV (0.2%), a wider cell (where the site was the same) by 0.009 eV (0.5%), and more held layers by 0.07 eV (4.1%), where the percentages are of those energies' mean size.", "method": "Plane-wave PAW DFT in our DFT code. rev-vdW-DF2 made the structures and vibrations, from starts that learned potentials proposed, and r²SCAN+rVV10, optB88-vdW and RPBE are single points on those structures. optB88-vdW is close kin to rev-vdW-DF2, so their agreement shows little, and RPBE has no dispersion, so it binds large fragments too weakly. A star marks what is adsorbed. Each fragment is alone in its cell on a clean face, where a film that grows is crowded and rough. Energies are electronic, with no zero-point energy unless they say so. The slab is Hf24Si24, with its lowest 20 atoms held, in a cell of 1.07 nm² by 22.5 Å, with a dipole correction. Its k-mesh is 2×2 shifted for structures and 3×3 for energies, which are extrapolated from a Gaussian smearing of 0.2 eV. Each energy had a search for lower electronic states. rev-vdW-DF2's also tested for a magnet, and the other methods have spin only where it found one. Wavenumbers are with the slab held still, so by the reduced mass the stretch of a bond to one of its atoms is too low, by up to about half where that atom is much the lighter. Reactants and products are each at their lowest found, and apart, from runs that aren't among those timed here. Atoms count as bonded within 1.22 times the sum of their covalent radii plus 0.1 Å, and hollows of different stacking aren't told apart.", "search": "The learned potential PET-MAD began 18 scans and 40 guesses with the bonds half made, and refined the lowest, which it also tried at 24 other places. Another learned potential climbed from 32 copies of the lowest tops. DFT tried 2 of the lowest paths, and a lower one may exist. Moves between sites and conformers are taken to be faster than the step. One calculator jumped between all these structures, which is the likely cause of any warning on its trajectory's energy.", "known_errors": ["Against 15 barriers of small molecules on Ru, Rh, Ir and NiAl, derived from measurements (three are those of functionals that match molecular beams, one of them RPBE), the mean absolute error was 0.41 eV (46% of the mean size) in rev-vdW-DF2, 0.50 (55%) in r²SCAN+rVV10, 0.35 (39%) in optB88-vdW and 0.16 (18%) in RPBE. On average rev-vdW-DF2 put the 7 from the gas 0.56 eV (77%) too low, the 5 splittings on the surface 0.29 eV (31%) too low and the 3 recombinations 0.28 eV (22%) too high. In rev-vdW-DF2, 29 differences between them of over 0.2 eV (0.87 on average) were 58% off, and 86% had the right sign. So rev-vdW-DF2 missed our pass mark (0.2 eV and 25%, with differences under 50% off and 85% right in sign). RPBE met it. Trends between faces are barely tested. No measured case had a halogen, a precursor or a large ligand, or was on Mo or a silicide.", "A random 162 steps were searched again on PET-MAD alone, about three times as hard and from another seed. In rev-vdW-DF2 its top was over 0.1 eV lower (about 14% of a typical barrier) in 24, and that much higher in 11. Only 10 of the lower ones were converged saddles that lead to the products, and those were at most 0.5 eV lower.", "As a test of the program alone, VASP made r²SCAN+rVV10 single points on the same structures for 1099 steps of smaller fragments without spin. Its barriers differed from our DFT code's by a mean 0.004 eV (0.6% of their mean size), and by at most 0.03."], "outcome": "The top is a saddle that was converged on DFT's forces, with a negative curvature along its mode. DFT relaxations from its two sides gave the structures before and after it. Those could stop at 0.05 eV/Å, so either may be a shelf and no true minimum.", "top_above_the_reactants_eV": {"rev-vdW-DF2": 0.63, "r²SCAN+rVV10": 0.78, "optB88-vdW": 0.63, "RPBE": 0.56, "range": "0.22 eV, 34% of their mean size (0.15 eV without RPBE)"}, "reaction_energy_eV": {"rev-vdW-DF2": -0.1, "r²SCAN+rVV10": -0.02, "optB88-vdW": -0.1, "RPBE": -0.25, "range": "0.23 eV, 196% of their mean size (0.08 eV without RPBE)", "signs": "too near zero to tell"}, "rates": {"about": "By transition-state theory, at kT/h over the highest in free energy of the top and the two sides, with no tunnelling, diffusion or count of equivalent paths. Where two fragments meet, a constant is per site, and is to be multiplied by both coverages. The adsorbate's atoms vibrate harmonically on a rigid slab, with imaginary modes and those under 50 cm⁻¹ raised to that, which understates the entropy of what is loosely bound.", "°C": [200, 300, 400], "forward": {"rev-vdW-DF2_zero_point_change_to_the_top_eV": -0.04, "rev-vdW-DF2_prefactor_over_the_top_at_300_°C_per_s": "1.0e+13", "log10_rate_constant_per_s": {"rev-vdW-DF2": [6.6, 7.8, 8.6], "r²SCAN+rVV10": [5.1, 6.5, 7.5], "optB88-vdW": [6.7, 7.8, 8.6], "RPBE": [7.4, 8.4, 9.1], "range": [2.3, 1.9, 1.6], "range_without_RPBE": [1.6, 1.3, 1.1]}}, "backward": {"rev-vdW-DF2_zero_point_change_to_the_top_eV": 0.0, "rev-vdW-DF2_prefactor_over_the_top_at_300_°C_per_s": "5.5e+11", "log10_rate_constant_per_s": {"rev-vdW-DF2": [3.9, 5.3, 6.2], "r²SCAN+rVV10": [3.3, 4.8, 5.8], "optB88-vdW": [4.1, 5.4, 6.3], "RPBE": [3.1, 4.6, 5.7], "range": [1.0, 0.8, 0.6], "range_without_RPBE": [0.8, 0.6, 0.5]}}}, "in_rev-vdW-DF2": {"apart": {"SiI2OCH3*": "O to 1 Hf; Si to 2 Hf; I to 1 Hf", "CH3O*": "O to 1 Hf", "SiI2*": "I to 1 Hf (×2); Si to 2 Hf and 1 Si"}, "along_the_path": {"before": {"eV_against_the_top_on_the_structures_mesh": -0.63, "parting_O5–Si6_Å": 1.75, "bonded": "O to 1 Hf; Si to 2 Hf; I to 1 Hf"}, "top": {"eV_against_the_top_on_the_structures_mesh": 0.0, "parting_O5–Si6_Å": 2.66, "bonded": "O to 1 Hf; Si to 2 Hf; I to 1 Hf"}, "after": {"eV_against_the_top_on_the_structures_mesh": -0.42, "parting_O5–Si6_Å": 4.43, "bonded": "O to 1 Hf; Si to 2 Hf and 1 Si; I to 1 Hf"}}, "at_the_top": {"bonds_to_the_slab_Å": {"O5–Hf(s)": [1.97], "Si6–Hf(s)": [2.56, 3.34], "I7–Hf(s)": [3.03]}, "own_bonds_Å": {"C1–H2": 1.1, "C1–H3": 1.1, "C1–H4": 1.1, "C1–O5": 1.41, "Si6–I7": 2.67, "Si6–I8": 2.51}, "bader_charge_e": -0.94, "bader_charges_e": {"C1": 0.51, "H2": 0.02, "H3": 0.02, "H4": 0.01, "O5": -1.16, "Si6": 0.53, "I7": -0.44, "I8": -0.43}, "work_function_eV": {"clean": 4.4, "with_it": 4.47}, "d_band_centre_of_the_bonded_atoms_when_clean_eV": 1.4, "largest_move_of_a_slab_atom_Å": 0.35, "wavenumbers_cm-1": "142i 22 27 38 61 79 81 96 103 134 168 200 231 365 420 1069 1130 1140 1418 1431 1438 2901 2967 2982", "structure_Å": "C1 0.00 0.00 3.06; H2 0.45 0.53 3.92; H3 0.16 -1.08 3.18; H4 -1.09 0.20 3.03; O5 0.60 0.43 1.86; Si6 1.05 3.05 1.64; I7 -1.34 3.80 2.56; I8 2.45 2.96 3.72; Hf(s) 0.77 0.21 -0.09; Hf(s) 1.43 3.41 -0.87; Hf(s) -1.59 4.79 -0.29"}}, "run_times": ["a search for a fragment's poses with the learned potential PET-MAD (56 atoms): 402 s on 16 vCPUs (AMD EPYC).", "a search for a step's saddles with the learned potential PET-MAD (56 atoms): 1,225 s on 16 vCPUs (Intel Xeon).", "rev-vdW-DF2 search for a saddle and its ends in our DFT code, with the learned potential PET-MAD choosing the steps (56 atoms): 720 s on 16 vCPUs (AMD EPYC).", "rev-vdW-DF2 relaxation of a slab in our DFT code (48 atoms): 69 s on 16 vCPUs (Intel Xeon).", "rev-vdW-DF2 single point on a slab in our DFT code, with a search for lower electronic states, 3 runs (48 to 56 atoms): 25 to 251 s each on 16 vCPUs (AMD EPYC, Intel Xeon).", "r²SCAN+rVV10 single point on a slab in our DFT code, with a search for lower electronic states, 2 runs (48 to 56 atoms): 90 to 236 s each on 16 vCPUs (AMD EPYC, Intel Xeon).", "optB88-vdW single point on a slab in our DFT code, with a search for lower electronic states, 2 runs (48 to 56 atoms): 35 to 50 s each on 16 vCPUs (AMD EPYC).", "RPBE single point on a slab in our DFT code, with a search for lower electronic states, 2 runs (48 to 56 atoms): 24 to 58 s each on 16 vCPUs (AMD EPYC).", "searches for saddles and their ends with a learned potential, and not DFT (56 atoms): 21 s on one shared H100.", "rev-vdW-DF2 force constants of an adsorbate by finite differences in our DFT code, 2 runs (56 atoms): 354 to 467 s each on 16 vCPUs (Intel Xeon)."]}